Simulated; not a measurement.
{"series": "Knocking O off bare monoclinic ZrO₂(-111), from atom 105", "what_changes": "the kick's angle from the normal, at one azimuth", "about": "These values are gathered from the members' own records, and the series may have further members that aren't given here. A pair of members is compared in the methods that have both. The methods disagree on it if two put it in opposite orders, each by more than any stated margin, and it's otherwise too close to tell if one is within that margin. Signs are counted likewise. A percentage is null where the mean size is within the margin. Agreement between methods doesn't show that they're right.", "quantities": [{"quantity": "the least kick that takes it off, in eV", "methods_and_checks": ["Molecular dynamics in r²SCAN in VASP, on few k-points, with each threshold found to within 3%. Where surfaces are compared, each has one site, chosen for its few bonds to the host, and beside a foreign atom if any is. It needn't be the easiest site. A group's atoms all get the same velocity, and the threshold for a recoil of just one of them could be quite different. A sample was searched again in other functionals. Three thresholds in r²SCAN were checked against electron-beam damage. A threshold's largest part is the energy to free an atom, which was checked by 24 elements' cohesive energies, without zero-point or spin–orbit terms. In r²SCAN those are a mean of 0.36 eV (6%) off, and the differences between elements 0.51 eV (25%), of which 94% have the right sign. The three thresholds meet the marks that were set beforehand, and those differences miss theirs, of 20%. Neither check has a surface of this sort, so it's unchecked."], "members": [{"member": "0°", "note": "Its own record lists doubts.", "r²SCAN": 10.3}, {"member": "25°", "note": "After a weaker kick it comes back while moving fast sideways, and might then bounce off.", "r²SCAN": 13.0}, {"member": "50°", "note": "After a weaker kick it comes back while moving fast sideways, and might then bounce off.", "r²SCAN": 16.4}]}, {"quantity": "the frozen removal energy, in eV", "methods_and_checks": ["In VASP, on few k-points. The energy to take the kicked atoms far away with every atom frozen, theirs and the slab's, as single points on the r²SCAN structure. The slab and the free atoms are each neutral, and each the lowest that a few starting spins led to. The other methods start from r²SCAN's electronic states, and only rVV10 has long-range dispersion. Nothing relaxes, so it's more than a desorption energy. It can't be measured."], "members": [{"member": "0°", "note": "Its own record lists doubts.", "r²SCAN": 9.42, "r²SCAN+rVV10": 9.51, "PBEsol": 9.85, "RPBE": 8.94, "HSE06": 9.18}, {"member": "25°", "r²SCAN": 9.42, "r²SCAN+rVV10": 9.51, "PBEsol": 9.85, "RPBE": 8.94, "HSE06": 9.18}, {"member": "50°", "r²SCAN": 9.42, "r²SCAN+rVV10": 9.51, "PBEsol": 9.85, "RPBE": 8.94, "HSE06": 9.18}], "agreement": {"margin": 0.1, "all methods": {"on_each_member's_sign": {"agree": 3, "disagree": 0}, "on_each_pair's_order": {"agree": 0, "disagree": 0, "too_close_to_tell": 3}}, "r²SCAN+rVV10 against r²SCAN": {"on_each_member's_sign": {"agree": 3, "disagree": 0}, "on_each_pair's_order": {"agree": 0, "disagree": 0, "too_close_to_tell": 3}, "mean_difference": 0.09, "mean_absolute_difference_as_percent_of_the_mean_size": 1.0, "mean_absolute_difference_in_changes_between_members_as_percent_of_their_mean_size": null}, "PBEsol against r²SCAN": {"on_each_member's_sign": {"agree": 3, "disagree": 0}, "on_each_pair's_order": {"agree": 0, "disagree": 0, "too_close_to_tell": 3}, "mean_difference": 0.43, "mean_absolute_difference_as_percent_of_the_mean_size": 4.6, "mean_absolute_difference_in_changes_between_members_as_percent_of_their_mean_size": null}, "RPBE against r²SCAN": {"on_each_member's_sign": {"agree": 3, "disagree": 0}, "on_each_pair's_order": {"agree": 0, "disagree": 0, "too_close_to_tell": 3}, "mean_difference": -0.48, "mean_absolute_difference_as_percent_of_the_mean_size": 5.1, "mean_absolute_difference_in_changes_between_members_as_percent_of_their_mean_size": null}, "HSE06 against r²SCAN": {"on_each_member's_sign": {"agree": 3, "disagree": 0}, "on_each_pair's_order": {"agree": 0, "disagree": 0, "too_close_to_tell": 3}, "mean_difference": -0.24, "mean_absolute_difference_as_percent_of_the_mean_size": 2.5, "mean_absolute_difference_in_changes_between_members_as_percent_of_their_mean_size": null}}}]}